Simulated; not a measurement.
{"formula": "Ti6GaGe", "space_group": "P-6m2", "property": "Bader charges", "method": {"name": "r²SCAN, with Bader's analysis of the density", "program": "our DFT code", "known_error": "In our tests on over 100 crystals, our DFT code's and VASP's mean charges of an element differed by 0.01 e in the median, and by about 0.3 e at most, in perchlorates, where our DFT code's match a calculation with all the electrons."}, "notes": ["A Bader charge is not an oxidation state: in a salt it's usually smaller, and in an alloy it also counts how the atoms share the space.", "Our own script averages the atoms' charges, and gives any maximum of the density on a bond between two like atoms of a non-metal or metalloid to those atoms.", "Electrons between the atoms, as in an electride, count as an atom's unless the density has a maximum there."], "structure": {"cell": {"a": 5.676, "c": 4.597}, "sites": [["Ti", "3j", 0.4957, 0.5043, 0], ["Ti", "3k", 0.8368, 0.1632, 0.5], ["Ga", "1a", 0, 0, 0], ["Ge", "1d", "1/3", "2/3", 0.5]], "relaxed_in": "r²SCAN", "starting_structure": "a calculated one from the Alexandria database"}, "values": {"mean_charges_e": {"Ti": 0.6, "Ga": -1.67, "Ge": -1.91}, "mean_basin_volumes_Å3": {"Ti": 13.7, "Ga": 22.2, "Ge": 23.7}}, "ground_state": {"method": "r²SCAN", "program": "our DFT code", "energy_above_hull_meV_per_atom": 28, "magnetic_order": "none"}, "run_times": {"this_property": ["Our DFT code, r²SCAN single point with Bader charges (8 atoms, 891 k-points): 32 s on 4 vCPUs (AMD EPYC)."]}}